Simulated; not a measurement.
{"formula": "AmBrCl", "space_group": "Pnma", "property": "magnetic ground state among collinear orders", "method": {"name": "r²SCAN+rVV10", "program": "dft", "known_error": "On compounds of Ce, Yb and the actinides in our tests, it told rightly whether a magnet has a net moment or is an antiferromagnet in 29 of 41, and gave moments to 30 of 43 that have no magnetic order."}, "notes": ["The moments are spins alone, and a site's is that within a sphere whose radius is about 0.4 of its atom's shortest bond.", "The values with spin–orbit coupling rest on a further run, with no atom moved and the spins started along c. All the others leave it out.", "Nearly all the compounds of Am from which the hull is built are copies of like elements' compounds, so a missing competing phase is likelier than usual.", "In our tests against measurement, r²SCAN bound trivalent americium too weakly, by about 0.8 eV for each Am atom, and tetravalent by 0.4. So it can make americium divalent where it really isn't.", "r²SCAN puts the filled 5f levels of americium too high and the empty ones too low, so the real gap may be much wider than r²SCAN's, as it was by 1.5 to 2 eV in our tests of three dioxides.", "With spin–orbit coupling a gap in r²SCAN+rVV10 is usually too narrow, so it needn't be nearer the real one than the gap without."], "caution": "Some of these results are doubtful; see the notes after them.", "structure": {"cell": {"a": 7.726, "b": 4.479, "c": 9.019}, "sites": [["Am", "4c", 0.2332, 0.25, 0.1277], ["Br", "4c", 0.4714, 0.25, 0.8325], ["Cl", "4c", 0.3563, 0.25, 0.4347]], "relaxed_in": "r²SCAN+rVV10", "starting_structure": "a guess, made by putting other elements into another crystal's structure, with its cell estimated from like compounds, by learned potentials and a fit to DFT's volumes"}, "values": {"magnetic_order": "ferromagnetic", "kind_of_order_is_decided_in_this_method": true, "net_moment_μB_per_formula_unit": 7.0, "magnetisation_T": 1.05, "site_moments_μB": {"Am": 6.58}, "with_spin_orbit": {"sizes_of_spin_moments_μB": {"Am": 6.42}, "net_spin_moment_μB_per_formula_unit": 6.87}, "without_it_on_the_same_k_points": {"sizes_of_spin_moments_μB": {"Am": 6.58}, "net_spin_moment_μB_per_formula_unit": 7.0}, "list_of_orders": [{"order": "parallel spins", "energy_meV_per_magnetic_atom": 0}, {"order": "spins opposed in half of the Am–Am pairs at 4.45 Å, half at 4.83 Å and half at 6.31 Å", "energy_meV_per_magnetic_atom": 2.7}, {"order": "spins opposed in all of the Am–Am pairs at 4.45 Å, half at 4.83 Å and none at 6.31 Å", "energy_meV_per_magnetic_atom": 3.3}, {"order": "spins opposed in 1/4 of the Am–Am pairs at 4.45 Å, 1/4 at 4.83 Å and 1/4 at 6.31 Å", "energy_meV_per_magnetic_atom": 3.5}, {"order": "spins opposed in all of the Am–Am pairs at 4.45 Å, all at 4.83 Å and all at 6.31 Å", "energy_meV_per_magnetic_atom": 4.4}]}, "ground_state": {"method": "r²SCAN+rVV10", "program": "dft", "energy_above_hull_meV_per_atom": 0}, "notes_on_the_results": {"notes": ["By their coarse meshes of k-points, the list's energies can be several meV off.", "The pairs that Br bridges at over 140° are Am–Br–Am at 6.31 Å (151°).", "This is the lowest state found from 12 collinear starts. The list's distances and energies, per Am, are from rougher runs with fewer k-points, on the structure relaxed from parallel spins. With the full k-points, and relaxed only where that promised a gain, the best other state lies 2.7 meV per Am higher. The list leaves out further states, from +4.1 up."]}}